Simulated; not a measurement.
{"formula": "AgAlTe2", "space_group": "Pmn2_1", "property": "electronic permittivity and Born charges", "method": {"name": "HSE06 perturbation theory, with the ions held, on the structure from r²SCAN+rVV10", "program": "dft", "known_error": "In our tests of HSE06 on 19 crystals without moments, the electronic permittivity was typically 2% from the measured one, and at worst 35% too low."}, "notes": ["The indices and the reflectance, at normal incidence, hold well below the gap and above the vibrations, and the polarisability is by Clausius and Mossotti's relation. A single permittivity is a mean over directions, and the single index and the reflectance follow from the mean electronic permittivity. The principal indices are listed lowest first, and the birefringence is their spread.", "Tensors have x along a and y in the plane of a and b, and a Born tensor is that of the atom at its site's listed position, with a row for each direction of the field. An element's sites are numbered in the structure's order.", "The structure's stability wasn't tested in HSE06.", "The values leave out spin–orbit coupling.", "The remaining notes are on the crystal's structure and ground state.", "r²SCAN+rVV10 puts Cu's and Ag's filled d levels too high, so such a compound's gap is typically 0.6 to 1.1 eV too narrow, and can close."], "caution": "Some of these results are doubtful; see the notes after them.", "values": {"electronic_permittivity": 8.03, "refractive_index": 2.83, "principal_refractive_indices": [2.813, 2.829, 2.858], "birefringence": 0.045, "reflectance_below_the_gap": 0.229, "electronic_polarisability_Å3_per_formula_unit": 20.4, "electronic_permittivity_tensor": [[7.91, 0, 0], [0, 8.01, 0], [0, 0, 8.17]], "born_charges_e": [{"site": "Ag", "mean": 1.06, "tensor": [[1.06, 0, 0], [0, 1.02, -0.07], [0, -0.12, 1.09]]}, {"site": "Al", "mean": 2.49, "tensor": [[2.64, 0, 0], [0, 2.49, 0.33], [0, -0.19, 2.35]]}, {"site": "Te1", "mean": -1.89, "tensor": [[-2.32, 0, 0], [0, -1.47, 0.54], [0, 0.64, -1.87]]}, {"site": "Te2", "mean": -1.66, "tensor": [[-1.38, 0, 0], [0, -2.05, -0.33], [0, -0.01, -1.56]]}]}, "structure": {"cell": {"a": 4.399, "b": 8.867, "c": 6.255}, "sites": [["Ag", "2a", 0, 0.1382, 0], ["Al", "2a", 0, 0.6304, 0.0398], ["Te", "2a", 0, 0.3835, 0.2838], ["Te", "2a", 0, 0.8753, 0.2414]], "relaxed_in": "r²SCAN+rVV10", "starting_structure": "a calculated one from the Alexandria database"}, "ground_state": {"method": "r²SCAN+rVV10", "program": "dft", "energy_above_hull_meV_per_atom": 82, "magnetic_order": "none"}, "notes_on_the_results": {"notes": ["The DFT code puts the error of ε∞ from its k-points at 0.13, or 1.6% of its mean, which is within the 5% that we allow.", "Where the gap without exact exchange is narrow or closed, as it is here, HSE06's electronic permittivity can be far off.", "The remaining notes are on the crystal's structure and ground state.", "The crystal lies 82 meV per atom above another structure of this formula, a measured one (COD 1509169) in space group I-42d."]}, "run_times": {"this_property": ["HSE06 single point (8 atoms, 36 k-points): 17 s on 16 vCPUs (AMD EPYC).", "HSE06 DFPT permittivity and Born charges with their ground state (8 atoms, 36 k-points, 1,120-point k-mesh for the field's response in a reduced basis, 12-point k-mesh for the exact exchange in that response): 37 min on 32 vCPUs (Intel Xeon).", "Together these used 20 vCPU-hours."]}}